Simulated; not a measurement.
{"formula": "BaAs2", "space_group": "Pc", "property": "surface energy and band edges", "of": {"face": "(0 0 1)", "terminations": ["As, with As at 0.08 Å and BaAs at 0.28 Å beneath it as cut", "As, with As at 0.36 Å and BaAs at 0.61 Å beneath it as cut"]}, "method": {"name": "r²SCAN+rVV10 on a slab, with HSE06 for the band edges that are marked so", "program": "dft", "known_error": "In our tests on ten faces, ionisation energies were on average 0.4 eV off in HSE06 and 0.8 in r²SCAN, and up to 1.1 and 1.7 too low (MgO), and seven faces' affinities 0.3 and 0.4 eV off on average, and up to 0.9 and 1.2; the surface energy is untested."}, "notes": ["The slab's two sides differ, so its energy and stress are their means, and any pair of numbers is in the order of the terminations.", "The slab is bare and stoichiometric. A learned potential (PET-OMat) chose its cut and starting positions, from which r²SCAN+rVV10 relaxed it, with its middle held. A reconstruction may have been missed."], "caution": "Some of these results are doubtful; see the notes after them.", "structure": {"cell": {"a": 6.58, "b": 12.606, "c": 8.099, "beta": 127.96}, "sites": [["Ba", "2a", 0, 0.0771, 0], ["Ba", "2a", 0.2791, 0.2741, 0.5697], ["Ba", "2a", 0.5516, 0.4163, 0.2027], ["As", "2a", 0.1051, 0.4885, 0.2394], ["As", "2a", 0.4305, 0.0777, 0.9055], ["As", "2a", 0.5727, 0.1083, 0.4622], ["As", "2a", 0.7189, 0.155, 0.2526], ["As", "2a", 0.8529, 0.3439, 1.0026], ["As", "2a", 0.898, 0.3467, 0.7138]], "relaxed_in": "r²SCAN+rVV10", "starting_structure": "a measured one from the Crystallography Open Database", "slab": {"atoms": 54, "thickness_A": 19.2, "surface_cell": {"a": 6.58, "b": 12.61, "gamma": 90.0}}}, "values": {"mean_surface_energy_J_per_m2": 0.63, "ionisation_energy_eV": [3.77, 3.64], "electron_affinity_eV": [3.25, 3.13], "ionisation_energy_hse06_eV": [3.94, 3.77], "electron_affinity_hse06_eV": [3.12, 2.95], "mean_tensile_surface_stress_averaged_over_directions_N_per_m": 0.9, "outer_atoms_move_out_from_slab_middle_A": [{"As": -0.53}, {"As": -0.37}]}, "ground_state": {"method": "r²SCAN+rVV10", "program": "dft", "energy_above_hull_meV_per_atom": 0, "magnetic_order": "none"}, "notes_on_the_results": {"notes": ["Relaxing forms new As–As bonds of 2.50 Å in place of severed ones.", "It moves As atoms by up to 1.4 Å, so the values are of a face that has rearranged, and may no longer end as it was cut.", "The cut breaks 16.9 Ba–As (3.25 to 3.76 Å) and 2.4 As–As (2.48 to 2.53 Å) bonds per nm², besides 1.2 Ba–As (3.93 Å) contacts, for the two new faces together.", "Another cut of this face gives 0.65 J/m², as the mean of its two sides.", "The remaining notes are on the crystal's structure and ground state.", "At its size, the gap in r²SCAN+rVV10 is typically 20 to 40% too narrow, by our tests, and can be under half the real one."]}, "run_times": {"this_property": ["The learned potential PET-OMat, first guess at the structure, which DFT may not use (18 atoms): 10 s on 4 vCPUs (AMD EPYC).", "The learned potential PET-OMat, screening and relaxations of candidate slabs, 3 runs (at most 128 atoms): from 2.0 min (1 face) to 9.0 min (16 faces) on 16 vCPUs (AMD EPYC), summing to 13 min.", "r²SCAN+rVV10 single point, 28 runs: from 15 s (36 atoms, 4 k-points, cell with vacuum) to 3.7 min (54 atoms, 45 k-points, cell with vacuum) on 16 vCPUs (AMD EPYC), summing to 47 min.", "r²SCAN+rVV10 single point (18 atoms, 75 k-points): 65 s on 4 vCPUs (Intel Xeon 6975P-C).", "r²SCAN+rVV10 single point (18 atoms, 486 k-points): 6 s on one H100 GPU.", "r²SCAN+rVV10 single point, 3 runs: from 83 s (18 atoms, 495 k-points) to 88 s (36 atoms, 36 k-points, cell with vacuum) on 16 vCPUs (AMD EPYC), summing to 4.3 min.", "r²SCAN+rVV10 relaxation in a fixed cell, 11 runs (cell with vacuum): from 45 s (36 atoms, 8 k-points, 6 steps) to 4.1 min (54 atoms, 18 k-points, 9 steps) on 16 vCPUs (AMD EPYC), summing to 23 min.", "r²SCAN+rVV10 single point with band energies, 3 runs: from 12 s (18 atoms, 40 k-points, bands at 1 k-point) to 5.1 min (72 atoms, 12 k-points, bands at 17 k-points, cell with vacuum) on 16 vCPUs (AMD EPYC), summing to 8.2 min.", "r²SCAN+rVV10 single point with band energies (18 atoms, 32 k-points, bands at 1 k-point): 38 s on 4 vCPUs (Intel Xeon).", "HSE06 single point with band energies (18 atoms, 32 k-points, bands at 5 k-points): 65 s on 32 vCPUs (AMD EPYC).", "HSE06 single point, 5 runs (36 atoms, cell with vacuum): from 99 s (4 k-points) to 6.1 min (8 k-points) on 16 vCPUs (AMD EPYC), summing to 20 min.", "r²SCAN+rVV10 relaxation in a fixed cell, 2 runs (36 atoms, cell with vacuum): 88 s (8 k-points, 8 steps) and 1.7 min (18 k-points, 5 steps) on 16 vCPUs (AMD EPYC).", "Together these used 32 vCPU-hours and 6 s of an H100.", "These runs were for 6 cuts of its faces together."]}}